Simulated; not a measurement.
{"formula": "Gd7YO12", "space_group": "I2_12_12_1", "property": "vacancy", "of": {"defect": "Y vacancy", "charge": 0}, "method": {"name": "r²SCAN supercell, relaxed in a fixed cell", "program": "dft", "known_error": "In 25 pure metals the vacancy's energy was 0.3 eV from the measured one on average and up to 1.1 eV off, and five vacancies other than O's in compounds with a gap were 0.2 to 1.1 eV too low; no alloy or metallic compound was checked, and of magnetic compounds only two oxides, whose O vacancies were 0.3 and 0.9 eV too high."}, "notes": ["It is in a ferrimagnetic supercell of 80 atoms that repeats every 10.8 Å.", "In the compound the chemical potential of Y is at most its element's, and wherever it is lower, the vacancy costs less by as much.", "Only the neutral defect was calculated, though in a crystal with a gap a charged one may cost less.", "The remaining notes are on the crystal's structure and ground state.", "The gap in r²SCAN is typically 20 to 30% too narrow, by our tests.", "r²SCAN can choose the wrong magnetic order, or give one to a crystal that really has none."], "caution": "Some of these results are doubtful; see the notes after them.", "structure": {"cell": {"a": 10.778, "b": 10.773, "c": 10.782}, "sites": [["Gd", "4a", 0.2183, 0, 0.25], ["Gd", "4a", 0.7194, 0, 0.25], ["Gd", "4b", 0.25, 0.7814, 0], ["Gd", "4c", 0, 0.25, 0.2177], ["Gd", "4c", 0, 0.25, 0.7192], ["Gd", "8d", 0.0003, 0.0013, 0.9992], ["Y", "4b", 0.25, 0.2821, 0], ["O", "8d", 0.0988, 0.1401, 0.3707], ["O", "8d", 0.1013, 0.3574, 0.8716], ["O", "8d", 0.1293, 0.0992, 0.6412], ["O", "8d", 0.1298, 0.4003, 0.1392], ["O", "8d", 0.1407, 0.3711, 0.5994], ["O", "8d", 0.1423, 0.131, 0.098]], "relaxed_in": "r²SCAN", "starting_structure": "a guess, made by putting other elements into another crystal's structure, and relaxing or resizing it with learned potentials"}, "values": {"formation_energy_with_its_atom_put_in_its_element_eV": 13.59, "the_same_with_no_atom_moved_eV": 15.58, "element_as": "hcp Y (space group P6_3/mmc, ferromagnetic in r²SCAN, unlike the real metal; the moments lower that metal by about 40 meV per Y atom)", "change_of_net_moment_muB": -1.0}, "ground_state": {"method": "r²SCAN", "program": "dft", "energy_above_hull_meV_per_atom": 1, "magnetic_order": "ferrimagnetic", "kind_of_order_is_decided_in_this_method": false}, "notes_on_the_results": {"notes": ["Relaxing moves the nearest atoms: 6 O by between 0.21 Å inwards and 0.36 Å outwards. That counts only the distance from the site, and the whole move is up to 0.96 Å. The distances that shorten by 0.4 Å or more, to under 3.6 Å, are 1 O–O from 3.14 to 1.33 Å, 4 Gd–O from 4.26 to 3.50 Å, 2 Gd–O from 4.08 to 3.49 Å and 4 O–O from 3.55 to 3.09 Å.", "The crystal's gap in r²SCAN is 3.96 eV, and the vacancy leaves 1.0 empty states in it, about 1.1 eV above the valence band. Its filled levels lie up to about 0.2 eV above the valence band.", "Many real oxides, nitrides and halides trap a hole on one or two anions beside a cation's vacancy, and a functional without exact exchange tends to spread it. So such a vacancy's empty levels may lie much deeper in the gap, and nothing here shows that it is a shallow acceptor.", "A learned potential (PET-OMat) gave DFT its first guess, and found no other low minimum by pushing the atoms around this vacancy. Seven further starting structures for DFT had a new bond between two of the vacancy's anions, or one anion moved into the empty site. One of the first kind gave the lowest form. Also relaxed: the same site from a starting structure with bonded anions, 0.79 eV higher (its largest move is O's 1.57 Å and its shortest new contact is O–O at 1.35 Å); the same site from its first guess, 0.94 eV higher (its largest move is O's 0.38 Å); the same site from a starting structure with bonded anions, 0.95 eV higher (its largest move is O's 1.53 Å and its shortest new contact is O–O at 1.34 Å); the same site from a starting structure with an anion in the empty site, 1.01 eV higher; the same site from a starting structure with bonded anions, 1.07 eV higher; the same site from a starting structure with an anion in the empty site, 2.28 eV higher; the same site from a starting structure with an anion in the empty site, 2.57 eV higher.", "The remaining notes are on the crystal's structure and ground state.", "The magnetic order is undecided, since the lowest states are too close to rank with confidence."]}, "run_times": {"this_property": ["The learned potential PET-OMat, relaxations of a supercell with a vacancy (79 atoms, 1 defect position): 61 s on 16 vCPUs (Intel Xeon).", "r²SCAN relaxation in a fixed cell, 10 runs (4 k-points, spin-polarised): from 59 s (79 atoms, 8 steps) to 4.5 min (79 atoms, 12 steps) on 16 vCPUs (AMD EPYC), summing to 23 min.", "r²SCAN single point, 7 runs (spin-polarised): from 37 s (79 atoms, 4 k-points) to 2.3 min (79 atoms, 3×3×3 k-mesh) on 16 vCPUs (AMD EPYC), summing to 6.8 min.", "r²SCAN single point (40 atoms, 2×2×2 k-mesh, spin-polarised): 34 s on 4 vCPUs (AMD EPYC).", "Together these used 8.1 vCPU-hours.", "Its runs, timed or not, include those on the perfect crystal, but not any shared ones behind its element's energy."]}}